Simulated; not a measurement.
{"formula": "YBi2O4Br", "space_group": "P4/mmm", "property": "Seebeck coefficient against doping and temperature", "of": {"carriers": "holes"}, "method": {"name": "Boltzmann equation at a constant relaxation time, on r²SCAN's bands with spin–orbit coupling", "program": "The DFT code and BoltzTraP2 26.3.1", "known_error": "In our only tests with gaps over 1 eV in r²SCAN, on three oxides and TiCoSb, whose gaps reach 2.2 eV, it fell short of all 14 measured coefficients, typically by a third. Our checks add no k-points between the lines that a note describes, so a value can occasionally be off by several times what they show, above all where many bands cross near an edge, as in a supercell."}, "notes": ["Each mass is that of one parabolic band with as many holes and the same conductivity or Seebeck coefficient.", "The values without an axis are for grains of all orientations side by side.", "While one sign of carrier conducts, the coefficient depends on how the relaxation time changes with energy, and not on its length. The second set of values has scattering in proportion to the density of states, which in doped crystals missed measurements by more, nearly always falling short, and sometimes had the wrong sign.", "Doping only moves the Fermi level in the static crystal's bands, which is crude at 10²¹ per cm³. Phonon drag and polarons are left out, and whether the crystal can be so doped or so heated isn't calculated.", "The remaining notes are on the crystal's structure and ground state.", "The gap in r²SCAN is typically 20 to 30% too narrow, by our tests.", "With spin–orbit coupling a gap in r²SCAN is usually too narrow, so it needn't be nearer the real one than the gap without."], "caution": "Some of these results are doubtful; see the notes after them.", "structure": {"cell": {"a": 3.879, "c": 9.26}, "sites": [["Y", "1a", 0, 0, 0], ["Bi", "2h", 0.5, 0.5, 0.2679], ["O", "4i", 0, 0.5, 0.1488], ["Br", "1b", 0, 0, 0.5]], "relaxed_in": "r²SCAN", "starting_structure": "a measured one from the Crystallography Open Database"}, "values": {"net_doping_per_cm3": [1e+18, 1e+19, 1e+20, 1e+21], "seebeck_coefficient_microvolt_per_K": {"300 K": [576, 379, 194, 76], "600 K": [686, 488, 294, 131], "900 K": [744, 546, 350, 167]}, "seebeck_coefficient_with_scattering_by_density_of_states_microvolt_per_K": {"300 K": [520, 323, 139, 23], "600 K": [611, 413, 221, 69], "900 K": [671, 475, 280, 112]}, "seebeck_coefficient_by_axis_microvolt_per_K": {"a": {"300 K": [572, 375, 189, 75], "600 K": [682, 485, 292, 133], "900 K": [747, 549, 353, 174]}, "c": {"300 K": [585, 388, 202, 78], "600 K": [690, 492, 298, 127], "900 K": [740, 542, 344, 156]}}, "conductivity_over_relaxation_time_1e18_per_ohm_m_s": {"300 K": [0.028, 0.28, 2.8, 24], "600 K": [0.025, 0.25, 2.5, 22], "900 K": [0.022, 0.22, 2.2, 20]}, "conductivity_over_relaxation_time_by_axis_1e18_per_ohm_m_s": {"a": {"300 K": [0.027, 0.27, 2.6, 21], "600 K": [0.023, 0.23, 2.2, 20], "900 K": [0.02, 0.2, 2.0, 18]}, "c": {"300 K": [0.031, 0.31, 3.1, 29], "600 K": [0.029, 0.29, 2.9, 27], "900 K": [0.026, 0.26, 2.6, 23]}}, "undoped_seebeck_coefficient_microvolt_per_K": {"900 K": -501}, "undoped_seebeck_coefficient_with_scattering_by_density_of_states_microvolt_per_K": {"900 K": -882}, "undoped_seebeck_coefficient_by_axis_microvolt_per_K": {"a": {"900 K": -602}, "c": {"900 K": -159}}, "undoped_conductivity_over_relaxation_time_1e18_per_ohm_m_s": {"900 K": 0.0004}, "undoped_conductivity_over_relaxation_time_by_axis_1e18_per_ohm_m_s": {"a": {"900 K": 0.00047}, "c": {"900 K": 0.00027}}, "undoped_carriers_of_each_sign_per_cm3": {"900 K": 3900000000000000.0}, "fermi_level_below_the_valence_band_top_eV": {"300 K": [-0.11, -0.05, 0.02, 0.16], "600 K": [-0.28, -0.16, -0.03, 0.14], "900 K": [-0.48, -0.3, -0.11, 0.1]}, "conductivity_mass_in_electron_masses": {"300 K": [1.0, 1.0, 1.0, 1.2], "600 K": [1.1, 1.1, 1.1, 1.3], "900 K": [1.3, 1.3, 1.3, 1.4]}, "seebeck_mass_in_electron_masses": {"300 K": [1.9, 1.9, 2.0, 2.6], "600 K": [2.2, 2.2, 2.3, 2.5], "900 K": [2.3, 2.3, 2.3, 2.4]}, "highest_power_factor_over_relaxation_time_1e10_W_per_m_K2_s": {"300 K": 14, "600 K": 38, "900 K": 55}, "doping_at_that_power_factor_per_cm3": {"300 K": 1e+21, "600 K": 9e+20, "900 K": 1e+21}, "seebeck_coefficient_at_that_power_factor_microvolt_per_K": {"300 K": 76, "600 K": 135, "900 K": 167}, "with_a_coefficient_of_at_least_100_microvolt_per_K": {"highest_power_factor_over_relaxation_time_1e10_W_per_m_K2_s": {"300 K": 13}, "doping_at_that_power_factor_per_cm3": {"300 K": 5e+20}, "seebeck_coefficient_at_that_power_factor_microvolt_per_K": {"300 K": 101}}, "gap_of_these_bands_eV": 1.59}, "ground_state": {"method": "r²SCAN", "program": "dft", "energy_above_hull_meV_per_atom": 0, "magnetic_order": "none"}, "notes_on_the_results": {"notes": ["The bands have a gap of 1.59 eV, against a gap of 1.81 eV without spin–orbit coupling.", "Within 0.3 eV of their top, the valence bands have maxima at R (2 valleys). Valleys with a barrier of under 15 meV between them count as one. Where two bands cross, the interpolation can make the crossing look like a valley.", "The sums count the calculated bands' states within 1.2 eV of the band edges, with BoltzTraP2's limit on the Fermi function's argument (fd._FD_XMAX) set to 60. For the second set, our script finds the mean squared velocity at each energy in bins of 0.005 meV, on up to eight randomly shifted k-meshes.", "BoltzTraP2 interpolated the bands from 680 k-points that symmetry leaves distinct, and misses further points near the edges by about 1 meV. The crystal's lattice planes lie up to 9.3 Å apart, so each k-point near a band edge was put on a line of 16 across the zone, at right angles to those planes. As a check, the sums were repeated with lines of half as many, and with a Fourier series that is smoother from one line to the next, each time with other random shifts. That changes the given tables of Seebeck coefficients and conductivities by 2% or less, with a coefficient's size taken as at least 86 μV/K and at most 500.", "The undoped values hang on the gap, and the coefficient above all on the assumption that electrons and holes have the same relaxation time. At 900 K they hold only for a perfect crystal, since a real one's defects can outnumber so few carriers. At 300 and 600 K so few carriers cross the gap that they aren't given.", "The highest power factor is sought among the dopings of 10¹⁷ to 10²¹ per cm³ that give the coefficient the carriers' own sign, and leave the Fermi level within 0.5 eV of the gap. At 300 and 900 K it is still rising at one of those limits. At 300 K its coefficient is under 100 μV/K in size, so the carriers' own conduction of heat would leave a poor thermoelectric."]}, "run_times": {"this_property": ["r²SCAN+SOC single point with band energies, 3 runs (8 atoms, 72 k-points): from 7 s (bands at 47 k-points) to 13 s (bands at 113 k-points) on 16 vCPUs (AMD EPYC), summing to 28 s.", "r²SCAN+SOC single point with band energies, 3 runs (8 atoms, 72 k-points): from 35 s (bands at 175 k-points) to 45 s (bands at 176 k-points) on 4 vCPUs (Intel Xeon), summing to 1.9 min.", "BoltzTraP2, band interpolation and Boltzmann transport, 3 runs (8 atoms, 7 bands): from 12 s to 16 s (both of those: 680 irreducible k-points) on 4 vCPUs (AMD EPYC), summing to 40 s.", "BoltzTraP2, band interpolation and search for valleys (8 atoms, 7 bands, 160 irreducible k-points): 3 s on 4 vCPUs (AMD EPYC).", "Together these used 18 vCPU-minutes."]}}